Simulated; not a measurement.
{"formula": "Hf2ON2", "space_group": "I4/mmm", "property": "self-trapping of a carrier as a small polaron", "of": {"carrier": "electron"}, "method": {"name": "r²SCAN supercell at one k-point, searched from several distortions in PBEsol, with the carrier's self-interaction avoided by taking its energy from an orbital of the distorted, neutral cell and its forces from a run with a twentieth of it", "program": "VASP 6.6.1, with our DFT code for the permittivities", "known_error": "In 34 cases in oxides and halides, of which only three were free holes, it agreed with measurement on whether a carrier traps itself."}, "notes": ["A starting distortion around a single atom was calculated for Hf, and for no other element.", "The values leave out spin–orbit coupling.", "The remaining notes are on the crystal's structure and ground state.", "The gap in r²SCAN is typically 20 to 30% too narrow, by our tests."], "values": {"trapping_energy_eV": 0.0}, "structure": {"cell": {"a": 3.991, "c": 10.852}, "sites": [["Hf", "4e", 0, 0, 0.179], ["O", "2a", 0, 0, 0], ["N", "4d", 0, 0.5, 0.25]], "relaxed_in": "r²SCAN", "starting_structure": "a calculated one from the Open Quantum Materials Database"}, "ground_state": {"method": "r²SCAN", "program": "our DFT code", "energy_above_hull_meV_per_atom": 46, "magnetic_order": "none"}, "notes_on_the_results": {"notes": ["The supercell has 60 atoms, and its images lie 10.9 Å apart. In that cell, at one mean-value k-point, away from Γ, VASP relaxed two starting distortions with PBEsol, in which none bound the electron, and then the likeliest of them with r²SCAN. In r²SCAN, at that k-point, the undistorted cell's lowest empty orbital is 90% on Hf and 10% on N, counting only what lies within spheres about the atoms, which would miss much of it if it is s-like.", "No self-trapped electron was found. From the likeliest starting structure it spread too far to count as localised in both functionals, even when the forces that it exerts on the atoms were artificially increased. So the trapping energy is given as 0. A large polaron, wider than the cell, isn't ruled out.", "The remaining notes are on the crystal's structure and ground state.", "The crystal's relaxation began in space group C2/m with 5 atoms in the primitive cell, and ended within 0.03 Å of the higher symmetry of space group I4/mmm.", "The crystal lies 46 meV per atom above another structure of this formula, one from the Materials Project in space group P1."]}, "run_times": {"this_property": ["Our DFT code, r²SCAN single point, 2 runs (5 atoms): 4 s (128 k-points) and 6 s (512 k-points) on 4 vCPUs (AMD EPYC).", "Our DFT code, r²SCAN DFPT Γ-point phonons, permittivity and Born charges with their ground state (5 atoms, 192 k-points, 768-point k-mesh for the field's response in a reduced basis, 2,160-point k-mesh for the sum of the electric susceptibility): 2.3 min on 16 vCPUs (AMD EPYC).", "pydefect, finite-size charge corrections: 2 s on 4 vCPUs (Intel Xeon)."]}}